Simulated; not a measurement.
{"formula": "Ti2MnIr2ZnAl2", "space_group": "P-4m2", "property": "Mössbauer parameters", "of": {"nucleus": "193Ir"}, "method": {"name": "r²SCAN", "program": "dft", "known_error": "These runs use's own PAW data, which differ from the ground state's."}, "notes": ["Spin–orbit coupling is left out, which can move the gradients at and beside Ir. In our tests it moved some heavy elements' by next to nothing, and Bi's in Bi₂Se₃ by over half."], "structure": {"cell": {"a": 4.254, "c": 6.11}, "sites": [["Ti", "2g", 0, 0.5, 0.2379], ["Mn", "1a", 0, 0, 0], ["Ir", "1b", 0.5, 0.5, 0], ["Ir", "1d", 0, 0, 0.5], ["Zn", "1c", 0.5, 0.5, 0.5], ["Al", "2g", 0, 0.5, 0.7575]], "relaxed_in": "r²SCAN", "starting_structure": "a calculated one from the Open Quantum Materials Database"}, "values": {"sites": {"Ir1": {"isomer_shift_mm_per_s": 1.33, "quadrupole_splitting_mm_per_s": 1.32, "Vzz_1e21_V_per_m2": 8.53, "asymmetry": 0, "Vzz_axis": "along c"}, "Ir2": {"isomer_shift_mm_per_s": 0.98, "quadrupole_splitting_mm_per_s": -2.0, "Vzz_1e21_V_per_m2": -12.9, "asymmetry": 0, "Vzz_axis": "along c"}}, "mean_isomer_shift_mm_per_s": 1.15}, "ground_state": {"method": "r²SCAN", "program": "dft", "energy_above_hull_meV_per_atom": 5, "magnetic_order": "none"}, "notes_on_the_results": {"notes": ["The parameters are for atoms at rest. Velocities are for the γ ray of 73 keV. The splitting has the sign of eQVzz, for the ground level's tabulated quadrupole moment Q of +751 mb (Stone, IAEA, INDC(NDS)-0833, 2021). A site's number counts its element's sites in the structure's order.", "By Löwdin's projections in the DFT code, Ir1's d orbitals hold 8.05 electrons, and dxy + dx²−y² − (dxz + dyz)/2 − dz² is −0.09, with z along the axis of Vzz; Ir2's d orbitals hold 8.15 electrons, and dxy + dx²−y² − (dxz + dyz)/2 − dz² is +0.07, with z along the axis of Vzz. These counts move charge from anions to cations, so they compare only between sites with like neighbours, and to about 0.03 electron. A positive imbalance makes Vzz more positive, but uneven p orbitals, which aren't counted, often outweigh it.", "The isomer shift is against Ir metal, from the density at the nucleus by a straight line that is fitted to the measured shifts of 7 sites. So few sites make the known error itself unsure, and five of them are complex ions, which we calculated in salts of our own choice."]}, "run_times": {"this_property": ["r²SCAN single point with electric field gradients (8 atoms, 3,528 k-points): 2.2 min on 4 vCPUs (Intel Xeon).", "r²SCAN single point with electric field gradients on a coarser k-mesh as a check (8 atoms, 1,694 k-points): 68 s on 4 vCPUs (Intel Xeon).", "r²SCAN single point (8 atoms, 768 k-points): 29 s on 4 vCPUs (AMD EPYC).", "Together these used 15 vCPU-minutes."]}}